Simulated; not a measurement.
{"formula": "RbAgPuSe3", "space_group": "Cmcm", "property": "magnetic ground state among collinear orders", "method": {"name": "r²SCAN+rVV10", "program": "dft", "known_error": "On compounds of Ce, Yb and the actinides in our tests, it told rightly whether a magnet has a net moment or is an antiferromagnet in 29 of 41, and gave moments to 30 of 43 that have no magnetic order."}, "notes": ["The moments are spins alone, and a site's is that within a sphere whose radius is about 0.4 of its atom's shortest bond.", "A label such as Se1 counts that element's sites, in the structure's order.", "The values with spin–orbit coupling rest on a further run, with no atom moved and the spins started along c. All the others leave it out. A small change in an actinide's spin doesn't show that the coupling matters little.", "A partly filled 5f shell has several states in r²SCAN, and a calculation can end in one that is up to 0.1 eV per atom above the lowest, with another gap and another ranking of the magnetic orders.", "The moments on plutonium are the spins alone, without the orbital moment, which opposes the spin and is usually as large or larger. The real moments on plutonium, and their order, may be quite different, or they may vanish. With five 5f electrons plutonium's real moment is about 1 μB at most, and with six it is zero, so a larger spin here doesn't mean a larger real moment.", "r²SCAN puts the filled 5f levels of plutonium too high and the empty ones too low, so the real gap may be much wider than r²SCAN's."], "caution": "Some of these results are doubtful; see the notes after them.", "values": {"magnetic_order": "antiferromagnetic", "kind_of_order_is_decided_in_this_method": true, "net_moment_μB_per_formula_unit": 0.0, "site_moments_μB": {"Ag": [0.06, -0.06], "Pu": [4.29, -4.29], "Se1": [0.12, -0.12], "Se2": [0.11, -0.11]}, "with_spin_orbit": {"sizes_of_spin_moments_μB": {"Pu": 4.07}}, "without_it_on_the_same_k_points": {"sizes_of_spin_moments_μB": {"Pu": 4.29}}, "list_of_orders": [{"order": "the ground state's order (spins opposed in none of the Pu–Pu pairs at 4.25 Å, none at 5.41 Å and all at 7.66 Å)", "energy_meV_per_magnetic_atom": -1.5}, {"order": "parallel spins", "energy_meV_per_magnetic_atom": 0}, {"order": "spins opposed in none of the Pu–Pu pairs at 4.25 Å, half at 5.41 Å and all at 7.66 Å", "energy_meV_per_magnetic_atom": 8.9}, {"order": "spins opposed in none of the Pu–Pu pairs at 4.25 Å, half at 5.41 Å and none at 7.66 Å", "energy_meV_per_magnetic_atom": 10.2}, {"order": "spins opposed in none of the Pu–Pu pairs at 4.25 Å, all at 5.41 Å and all at 7.66 Å", "energy_meV_per_magnetic_atom": 18.1}]}, "structure": {"cell": {"a": 4.249, "b": 14.728, "c": 10.815}, "sites": [["Rb", "4c", 0, 0.2536, 0.25], ["Ag", "4c", 0, 0.5429, 0.25], ["Pu", "4a", 0, 0, 0], ["Se", "4c", 0, 0.9357, 0.25], ["Se", "8f", 0, 0.3738, 0.54]], "relaxed_in": "r²SCAN+rVV10", "starting_structure": "a calculated one from the Open Quantum Materials Database"}, "ground_state": {"method": "r²SCAN+rVV10", "program": "dft", "energy_above_hull_meV_per_atom": 0}, "notes_on_the_results": {"notes": ["By their coarse meshes of k-points, the list's energies can be several meV off.", "Spins are parallel out to 6.88 Å, and opposed in all of the Pu–Pu pairs at 7.66 Å and in none at 8.50 Å. The spins form alternating (010) layers, 7.4 Å apart. The pairs that Se bridges at over 140° are Pu–Se–Pu at 5.41 Å (141°), all parallel.", "This is the lowest state found from nine collinear starts. The list's distances and energies, per Pu, are from rougher runs with fewer k-points, on the structure relaxed from parallel spins. With the full k-points, and relaxed only where that promised a gain, this state lies 1.4 meV per Pu below parallel spins. Relaxing this order promised next to no gain, so its structure is the one to which the parallel start relaxed. The list leaves out further states, from +18.5 up.", "The ground state's band edges weren't searched for again with spin–orbit coupling, so its gap with that may be too wide."]}}